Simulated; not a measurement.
{"formula": "CdSe0.932O0.068", "space_group": "P6_3mc", "property": "random alloy", "of": {"alloy": "CdSe1-xOx", "x": 0.068}, "method": {"name": "r²SCAN+rVV10 on a special quasirandom cell of 88 atoms, at 0 K and without the entropy of mixing; the gap is HSE06's without spin–orbit coupling, self-consistent on one k-point, plus what a dense mesh adds in the end members, and with degenerate band edges averaged", "program": "The DFT code, and icet 4.0 for the arrangement", "known_error": "In our tests on 150 semiconductors to which it gave 1 to 4 eV, HSE06 missed the measured gap by 0.3 eV on average, and was up to about 1 eV too narrow in ionic ones."}, "notes": ["In our tests two codes' mixing energies differed by up to 1.3 meV per atom, which here would be 0.04 eV in the interaction parameter.", "The cell holds only 3 O atoms, so it is a rough stand-in for a random alloy.", "The distances are means over each shared site's 4 nearest atoms.", "The formation energy is relative to hcp Cd, trigonal Se and O₂ molecules."], "values": {"band_gap_eV": 1.34, "band_gap_with_spin_orbit_eV": 1.23, "gap_type": "direct", "valence_top_at": "Γ", "conduction_bottom_at": "Γ", "bowing_at_this_x_eV": null, "end_members_gaps_in_this_structure_eV": {"CdSe": 1.58}, "mixing_energy_meV_per_atom": 18.5, "interaction_parameter_eV_per_shared_site": 0.581, "formation_energy_eV_per_atom": -0.743, "density_g_per_cm3": 5.69, "volume_Å3_per_atom": 27.29, "volume_above_vegards_law_percent": -0.3, "mean_nearest_neighbour_distances_Å": {"Cd–Se": 2.64, "Cd–O": 2.24}}, "structure": {"cell": {"a": 4.262, "c": 6.941}, "sites": [["Cd", "2b", "1/3", "2/3", 0], [{"Se": 0.932, "O": 0.068}, "2b", "1/3", "2/3", 0.3765]], "relaxed_in": "r²SCAN+rVV10", "starting_structure": "one between the relaxed CdSe and CdO, both begun in the structure of CdSe, which is a measured one from the Crystallography Open Database"}, "ground_state": {"method": "r²SCAN+rVV10", "program": "dft", "energy_above_hull_meV_per_atom": 24}, "notes_on_the_results": {"notes": ["The gap with spin–orbit coupling is HSE06's, less the 0.11 eV that the coupling takes from r²SCAN+rVV10's gap in this cell.", "The bowing has no value, since the end members' structures differ too much. Taken as they stand, the gaps would give 3.67 eV.", "That figure is of the gap at Γ, which is 1.58 eV in CdSe and 1.40 in CdO.", "In the form that it relaxes to, CdO has a gap of 1.11 eV.", "CdO relaxes far from this structure, into space group P6_3/mmc, and the mixing energy and Vegard's law are taken from that form.", "Among measured and predicted phases the hull is of CdSe (P6_3mc) and CdO (Fm-3m), and lies 6 meV per atom below those end members.", "The structure is the supercell's average, in CdSe's symmetry, and the atoms lie up to 0.53 Å from its sites. A learned potential took the relaxation's first steps, and DFT finished it."]}, "run_times": {"this_property": ["r²SCAN+rVV10 single point, 3 runs (4 atoms): from 6 s (486 k-points) to 17 s (176 k-points) on 4 vCPUs (AMD EPYC), summing to 33 s.", "r²SCAN+rVV10 relaxation (4 atoms, 108 k-points, 5 steps): 6 s on 4 vCPUs (AMD EPYC 9R45).", "r²SCAN+rVV10 single point with band energies, 2 runs (4 atoms, 108 k-points): 7 s (bands at 3 k-points) and 12 s (bands at 64 k-points) on 4 vCPUs (Intel Xeon).", "The learned potential PET-MAD, first guess at the structure, which DFT may not use (4 atoms): 10 s on 4 vCPUs (AMD EPYC).", "r²SCAN+rVV10 single point, 8 runs (4 atoms): from 5 s (800 k-points) to 8 s (196 k-points, spin-polarised) on 4 vCPUs (AMD EPYC), summing to 51 s.", "r²SCAN+rVV10 relaxation, 5 runs (4 atoms): from 6 s (196 k-points, 2 steps) to 11 s (384 k-points, 7 steps) on 4 vCPUs (AMD EPYC), summing to 44 s.", "r²SCAN+rVV10 relaxation (88 atoms, 2×2×2 k-mesh, 4 steps): 2.5 min on 16 vCPUs (AMD EPYC).", "r²SCAN+rVV10 single point with band energies, 4 runs (4 atoms): from 5 s to 6 s (both of those: 22 k-points, bands at 2 k-points) on 4 vCPUs (AMD EPYC), summing to 23 s.", "r²SCAN+rVV10 single point with band energies (88 atoms, 1 k-point, bands at 1 k-point): 33 s on 16 vCPUs (AMD EPYC).", "The learned potential PET-MAD, relaxations of the shaken end members, with the choice of their supercell (88 atoms): 49 s on 4 vCPUs (AMD EPYC).", "HSE06 single point with band energies, 4 runs (4 atoms, bands at 2 k-points): from 10 s (22 k-points) to 21 s (196 k-points) on 16 vCPUs (AMD EPYC), summing to 59 s.", "icet and the learned potential PET-MAD, search for a special quasirandom structure, and its relaxation to start DFT from (88 atoms): 53 s on 4 vCPUs (AMD EPYC).", "r²SCAN+rVV10+SOC single point with band energies, 2 runs (4 atoms, 22 k-points, bands at 2 k-points): 7 to 13 s each on 4 vCPUs (AMD EPYC).", "r²SCAN+rVV10+SOC single point with band energies (88 atoms, 1 k-point, bands at 1 k-point): 2.9 min on 16 vCPUs (AMD EPYC).", "HSE06 single point with unfolded bands (88 atoms, 1 k-point, bands at 1 k-point): 40 min on 32 vCPUs (AMD EPYC).", "Together these used 24 vCPU-hours.", "Its runs, timed or not, include those on its pure end members."]}}